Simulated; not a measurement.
{"formula": "Cu2AsSe2S", "space_group": "Cmc2_1", "property": "relaxed structure and formation energy", "method": {"name": "r²SCAN", "program": "dft", "known_error": "On compounds other than oxides and halides in our tests, it missed measured formation enthalpies by 0.06 eV per atom and volumes by 1.6% on average. Its competing phases and elements may have used any of our builds. Put on one zero, their energies agreed within 0.13 meV per atom in nine of ten, but about one magnetic run in fifty ended in another state."}, "notes": ["A learned potential took the relaxation's first steps, and DFT finished it. No distortion of lower symmetry was looked for, except any that an order of spins or orbitals brings, so the crystal may be unstable against one.", "The hull is built from a list of measured and predicted phases of these elements, in the same method. Most of those were relaxed by a learned potential and then loosely by DFT, which in a few left the potential's cell as it was.", "In our tests the cohesive energies of 22 transition metals missed by 0.4 eV per atom on average, and a compound carries its elements' errors in proportion.", "The states at the Fermi level are averaged over about 0.1 eV.", "Our list of phases has no other structure of this formula, so none was compared."], "structure": {"cell": {"a": 11.201, "b": 7.502, "c": 6.293}, "sites": [["Cu", "8b", 0.1687, 0.1563, 0], ["As", "4a", 0, 0.31, 0.4935], ["Se", "8b", 0.1751, 0.148, 0.6234], ["S", "4a", 0, 0.2574, 0.1452]], "relaxed_in": "r²SCAN", "before_relaxation": {"source": "a calculated one from the Alexandria database", "space_group": "Cmc2_1", "cell": {"a": 11.308, "b": 7.533, "c": 6.375}, "sites": [["Cu", "8b", 0.1674, 0.1598, 0], ["As", "4a", 0, 0.3116, 0.4965], ["Se", "8b", 0.1751, 0.1464, 0.6248], ["S", "4a", 0, 0.2643, 0.1464]]}}, "values": {"formation_energy_eV_per_atom": -0.182, "energy_above_hull_meV_per_atom": 51, "cohesive_energy_eV_per_atom": 3.29, "band_gap_eV": 0.0, "states_at_fermi_level_per_eV_per_atom": 0.56, "unenhanced_sommerfeld_coefficient_mJ_per_K2_per_mol_of_atoms": 1.32, "density_g_per_cm3": 4.92, "volume_Å3_per_atom": 22.03, "magnetic_order": "none", "dimensions_of_bonding": 3, "is_polar": true, "nearest_neighbours_Å": {"As–S": 2.23, "Cu–S": 2.23, "Cu–Se": 2.37}, "neighbours": {"Cu": "1 S at 2.23 Å and 3 Se (1 at 2.37 and 2 at 2.41 Å) [CuSSe₃ tetrahedron, angles 102 to 117°]", "As": "1 S at 2.23 Å and 2 Se at 2.45 Å [AsSSe₂ trigonal pyramid]", "Se": "3 Cu (1 at 2.37 and 2 at 2.41 Å) and 1 As at 2.45 Å", "S": "1 As at 2.23 Å and 2 Cu at 2.23 Å"}, "shortest_distances_of_other_pairs_Å": {"Cu–Cu": 3.78}, "lowest_mixture_of_other_formulas": [{"formula": "Cu3AsSe4", "space_group": "I-42m", "share_of_atoms": 0.542, "formation_energy_eV_per_atom": -0.194, "structure_is_from": "the Materials Project"}, {"formula": "Cu9As4S12", "space_group": "R3", "share_of_atoms": 0.347, "formation_energy_eV_per_atom": -0.323, "structure_is_by_analogy": true}, {"formula": "As2Se3", "space_group": "P2_1/c", "share_of_atoms": 0.096, "formation_energy_eV_per_atom": -0.141, "structure_is_from": "the Materials Project"}, {"formula": "CuAsSe", "space_group": "Pnma", "share_of_atoms": 0.016, "formation_energy_eV_per_atom": -0.172, "structure_is_from": "the Materials Project"}], "energy_above_that_mixture_meV_per_atom": 51}, "notes_on_the_results": {"notes": ["Through its 3 Se and 1 S, Cu shares corners with 7 Cu (Cu–S/Se–Cu 109 to 120°) and 4 As. Through its 2 Se and 1 S, As shares corners with 8 Cu.", "The formation energy is relative to fcc Cu, black As (not its usual form), trigonal Se and orthorhombic S₈.", "The CuAsSe in the mixture lies 3 meV per atom below a measured form, which is in space group Pbcn (COD 1528199).", "No lower state came from starting with parallel or opposed spins. The first, coarse run had moments, which died in the relaxation."]}, "run_times": {"relaxation_and_ground_state": ["The learned potential PET-MAD, first guess at the structure, which DFT may not use (12 atoms): 12 s on 4 vCPUs (AMD EPYC).", "r²SCAN single point, 5 runs (12 atoms): from 25 s (144 k-points, light settings) to 60 s (144 k-points, spin-polarised, light settings) on 4 vCPUs (AMD EPYC), summing to 3.5 min.", "r²SCAN single point, 6 runs: from 15 s (12 atoms, 360 k-points) to 30 s (24 atoms, 72 k-points, spin-polarised, light settings) on 16 vCPUs (AMD EPYC), summing to 2.2 min.", "r²SCAN relaxation, 2 runs (12 atoms, 150 k-points, spin-polarised, 7 steps): 49 to 50 s each on 16 vCPUs (AMD EPYC).", "r²SCAN single point with band energies (12 atoms, 180 k-points, bands at 171 k-points): 31 s on 16 vCPUs (AMD EPYC).", "Together these used 84 vCPU-minutes."]}}